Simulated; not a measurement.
{"formula": "SrFeAuP", "space_group": "P4/nmm", "property": "magnetic moments under pressure", "method": {"name": "r²SCAN, from cells of slightly less and more volume with the shape and atoms relaxed, at 0 K", "program": "dft", "known_error": "In our tests of r²SCAN on three strongly magnetic metals, the net moment's fall with pressure was within 12% of the measured one in two of them, but three times too small in YFe₂, and in 29 crystals whose d ln m/d ln V was 1 or more, another meta-GGA found no magnetic order in half, and typically differed by a factor of two in the rest."}, "notes": ["The values leave out spin–orbit coupling.", "The remaining notes are on the crystal's structure and ground state.", "r²SCAN puts the magnetic metals Cr, Fe and Co too low in energy beside many of their compounds, so one that has been made can seem unstable, most of all where that element is among its competing phases.", "In square sheets of Fe in tetrahedra, r²SCAN gives moments that are too large, and often a gap. Real crystals with such sheets are mostly metals, with smaller moments or, as in FeSe and LiFeAs, no magnetic order.", "r²SCAN can give a metal moments that are too large, or that the real one lacks, and can choose the wrong order."], "caution": "The crystal's structure or ground state is in some doubt; see the notes after the results.", "values": {"log_moment_slope_with_log_volume": 0.89, "hydrostatic_bulk_modulus_GPa": 68.8}, "structure": {"origin_choice": 2, "cell": {"a": 3.883, "c": 10.886}, "sites": [["Sr", "2c", 0.25, 0.25, 0.2604], ["Fe", "2a", 0.75, 0.25, 0], ["Au", "2b", 0.75, 0.25, 0.5], ["P", "2c", 0.25, 0.25, 0.8837]], "relaxed_in": "r²SCAN", "starting_structure": "a calculated one from the Alexandria database"}, "ground_state": {"method": "r²SCAN", "program": "dft", "energy_above_hull_meV_per_atom": 57, "magnetic_order": "antiferromagnetic"}, "notes_on_the_results": {"notes": ["With 2% less and more volume (steps of 0.02 in ln V), and the shape and atoms relaxed, in the same magnetic order, the pressure changes by +1.44 and −1.32 GPa, which is a bulk modulus of 68.8 GPa. Each 1% of volume changes a by 0.27% and c by 0.46%.", "The integral of the spin density's size, which is 0.73 μB per atom, changes by −1.83% when squeezed and by +1.74% when stretched, so d ln m/d ln V is 0.89.", "The remaining notes are on the crystal's structure and ground state.", "In its magnetic order, a distortion strains the crystal by up to 0.8%, which is averaged out in the structure that is given."]}, "run_times": {"this_property": ["r²SCAN relaxation in a fixed cell, 8 runs (16 atoms, 294 k-points, spin-polarised): from 25 s (1 step) to 72 s (2 steps) on 16 vCPUs, summing to 5.5 min."]}}